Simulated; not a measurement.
{"formula": "K3PaV2O8", "space_group": "C2/m", "property": "band gap", "method": {"name": "HSE06, without phonons or spin–orbit coupling, but for the values that name the coupling", "program": "dft", "known_error": "In our tests on seven magnetic oxides of Ti or V, HSE06's gap was 0.9 to 2.2 eV wider than the measured one."}, "notes": ["Whether the gap is direct is judged in the zone of the magnetic cell, which is twice as large as the crystal's primitive cell and folds its bands.", "Excitations within a partly filled d shell can absorb light far below this gap.", "That is with the moments along c, and is only an estimate, since a magnet's band edges may be other states in the two methods.", "The remaining notes are on the crystal's structure and ground state.", "Few compounds of Pa have been made, so a missing competing phase is likelier than usual.", "r²SCAN can choose the wrong magnetic order, or give one to a crystal that really has none."], "caution": "The crystal's structure or ground state is in some doubt; see the notes after the results.", "values": {"band_gap_eV": 2.55, "gap_type": "indirect", "least_direct_gap_eV": 2.63, "band_gap_with_spin_orbit_eV": 2.54, "sizes_of_the_largest_moments_within_atomic_spheres_μB": {"V": 0.66}}, "structure": {"cell": {"a": 10.246, "b": 5.979, "c": 7.589, "beta": 92.61}, "sites": [["K", "2a", 0, 0, 0], ["K", "4i", 0.324, 0, 0.3208], ["Pa", "2c", 0, 0, 0.5], ["V", "4i", 0.3443, 0, 0.7695], ["O", "4i", 0.1797, 0, 0.6549], ["O", "4i", 0.3253, 0, 0.984], ["O", "8j", 0.077, 0.2551, 0.323]], "relaxed_in": "r²SCAN", "starting_structure": "a calculated one from the Alexandria database"}, "ground_state": {"method": "r²SCAN", "program": "dft", "energy_above_hull_meV_per_atom": 76, "band_gap_eV": 0.63, "band_gap_with_spin_orbit_eV": 0.62, "magnetic_order": "antiferromagnetic", "kind_of_order_is_decided_in_this_method": false}, "notes_on_the_results": {"notes": ["The gap with spin–orbit coupling is HSE06's, less the 0.01 eV that the coupling takes from the gap in r²SCAN on this structure.", "The coupling changes the ground state's gap by at most a third, and on average narrows its direct gaps by under a third of the least one, so the bands are taken not to be inverted by it.", "The remaining notes are on the crystal's structure and ground state.", "The crystal's relaxation began in space group P-3m1 with 14 atoms in the primitive cell, and didn't keep that symmetry.", "The magnetic order is undecided, since the lowest states are too close to rank with confidence."]}, "run_times": {"this_property": ["HSE06 single point with band energies (28 atoms, 24 k-points, bands at 5 k-points, spin-polarised): 15 min on 16 vCPUs (Intel Xeon)."]}}